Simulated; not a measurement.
{"formula": "FeRh2Se4", "space_group": "C2/m", "property": "shifts of the vibrations at Γ with pressure", "method": {"name": "harmonic modes at Γ, from force constants by displacements in r²SCAN, in cells with 1% less and more volume, with the shape and atoms relaxed, in the same magnetic order", "program": "The DFT code, with our own scripts for the modes and their slopes", "known_error": "We haven't tested a magnet's slopes against measurement, but in 14 insulators without moments, half of 62 measured slopes, all under 10 cm⁻¹ per GPa, were met within 0.4."}, "notes": ["A Grüneisen parameter is −d ln ν/d ln V, and a slope is that times the frequency over the bulk modulus, both at zero pressure and 0 K.", "In our tests, two codes' Grüneisen parameters differed by up to 0.15 for lines above 170 cm⁻¹, and mostly by up to 0.4 for those from 90 to 150, and none under 90 was compared. For a line near 90 cm⁻¹ that pressure softens fast, they were −5.9 and −4.4.", "Polar modes are taken at their transverse frequencies.", "In our tests on 20 non-magnetic metals in r²SCAN, 1.5 times the k-points along each axis changed the highest line's Grüneisen parameter by 3% or less in 18, and by 10 and 14% in the other two.", "The cell's angles change too, so the axes' changes needn't add up to the volume's.", "The k-points can move a metal's low modes far: in our tests a denser mesh raised one by half in one metal, and made a large imaginary one real in another.", "The remaining notes are on the crystal's structure and ground state.", "A non-collinear magnetic order, of which none was calculated, may be lower.", "r²SCAN's large moments can open a gap in a chalcogenide or pnictide of Fe, Co or Ni that is really a metal, as FeSe is, though a real gap may also be over twice as wide.", "r²SCAN can choose the wrong magnetic order, or give one to a crystal that really has none."], "structure": {"cell": {"a": 12.927, "b": 3.718, "c": 6.471, "beta": 120.75}, "sites": [["Fe", "2a", 0, 0, 0], ["Rh", "4i", 0.2559, 0, 0.2649], ["Se", "4i", 0.1328, 0, 0.4598], ["Se", "4i", 0.3676, 0, 0.0354]], "relaxed_in": "r²SCAN", "starting_structure": "a calculated one from the Materials Project"}, "values": {"highest_mode_slope_cm-1_per_GPa": 2.6, "highest_mode_gruneisen_parameter": 0.83, "least_gruneisen_parameter_of_modes_from_50_cm-1": -0.3, "modes": [{"frequency_cm-1": 96, "symmetry": "Au", "allowed_in": "infrared", "gruneisen_parameter": 2.8, "slope_cm-1_per_GPa": 3.5, "kinetic_energy_and_motion": "Fe 81%; stretches Fe–Se"}, {"frequency_cm-1": 100, "symmetry": "Ag", "allowed_in": "Raman", "gruneisen_parameter": 0.6, "slope_cm-1_per_GPa": 0.8, "kinetic_energy_and_motion": "Se 60%, Rh 40%"}, {"frequency_cm-1": 112, "symmetry": "Bu", "allowed_in": "infrared", "gruneisen_parameter": 2.1, "slope_cm-1_per_GPa": 3.1, "kinetic_energy_and_motion": "Fe 71%, Se 20%; stretches Fe–Se"}, {"frequency_cm-1": 113, "symmetry": "Bg", "allowed_in": "Raman", "gruneisen_parameter": -0.3, "slope_cm-1_per_GPa": -0.5, "kinetic_energy_and_motion": "Se 57%, Rh 43%"}, {"frequency_cm-1": 140, "symmetry": "Bu", "allowed_in": "infrared", "gruneisen_parameter": 2.2, "slope_cm-1_per_GPa": 4.1, "kinetic_energy_and_motion": "Se 49%, Fe 45%"}, {"frequency_cm-1": 148, "symmetry": "Ag", "allowed_in": "Raman", "gruneisen_parameter": 0.5, "slope_cm-1_per_GPa": 1.1, "kinetic_energy_and_motion": "Se 78%, Rh 22%"}, {"frequency_cm-1": 157, "symmetry": "Bg", "allowed_in": "Raman", "gruneisen_parameter": 1.3, "slope_cm-1_per_GPa": 2.7, "kinetic_energy_and_motion": "Se 91%"}, {"frequency_cm-1": 162, "symmetry": "Au", "allowed_in": "infrared", "gruneisen_parameter": 1.8, "slope_cm-1_per_GPa": 3.9, "kinetic_energy_and_motion": "Se 89%; stretches Fe–Se and Rh–Se"}, {"frequency_cm-1": 165, "symmetry": "Bu", "allowed_in": "infrared", "gruneisen_parameter": 1.8, "slope_cm-1_per_GPa": 4.0, "kinetic_energy_and_motion": "Se 57%, Fe 28%; stretches Fe–Se and Rh–Se"}, {"frequency_cm-1": 179, "symmetry": "Ag", "allowed_in": "Raman", "gruneisen_parameter": 0.51, "slope_cm-1_per_GPa": 1.2, "kinetic_energy_and_motion": "Se 81%, Rh 19%"}, {"frequency_cm-1": 188, "symmetry": "Ag", "allowed_in": "Raman", "gruneisen_parameter": 1.43, "slope_cm-1_per_GPa": 3.5, "kinetic_energy_and_motion": "Se 98%"}, {"frequency_cm-1": 206, "symmetry": "Bu", "allowed_in": "infrared", "gruneisen_parameter": 0.34, "slope_cm-1_per_GPa": 0.9, "kinetic_energy_and_motion": "Rh 53%, Se 42%; stretches Rh–Se"}, {"frequency_cm-1": 210, "symmetry": "Bu", "allowed_in": "infrared", "gruneisen_parameter": 1.6, "slope_cm-1_per_GPa": 4.4, "kinetic_energy_and_motion": "Se 62%, Fe 27%; stretches Fe–Se and Rh–Se"}, {"frequency_cm-1": 218, "symmetry": "Ag", "allowed_in": "Raman", "gruneisen_parameter": 0.33, "slope_cm-1_per_GPa": 0.9, "kinetic_energy_and_motion": "Rh 83%, Se 17%; stretches Rh–Se"}, {"frequency_cm-1": 226, "symmetry": "Bg", "allowed_in": "Raman", "gruneisen_parameter": 0.85, "slope_cm-1_per_GPa": 2.5, "kinetic_energy_and_motion": "Se 52%, Rh 48%; stretches Rh–Se"}, {"frequency_cm-1": 232, "symmetry": "Ag", "allowed_in": "Raman", "gruneisen_parameter": 1.1, "slope_cm-1_per_GPa": 3.3, "kinetic_energy_and_motion": "Se 67%, Rh 33%; stretches Rh–Se"}, {"frequency_cm-1": 236, "symmetry": "Au", "allowed_in": "infrared", "gruneisen_parameter": 0.75, "slope_cm-1_per_GPa": 2.3, "kinetic_energy_and_motion": "Se 50%, Rh 49%; stretches Rh–Se"}, {"frequency_cm-1": 242, "symmetry": "Bu", "allowed_in": "infrared", "gruneisen_parameter": 0.83, "slope_cm-1_per_GPa": 2.6, "kinetic_energy_and_motion": "Se 60%, Rh 35%; stretches Rh–Se"}], "bulk_modulus_GPa": 76, "percent_change_of_axes_for_1_percent_of_volume": {"a": 0.56, "b": 0.14, "c": 0.25}}, "ground_state": {"method": "r²SCAN", "program": "dft", "energy_above_hull_meV_per_atom": 41, "magnetic_order": "antiferromagnetic"}, "notes_on_the_results": {"notes": ["A separate calculation of its harmonic spectrum, by frozen waves, found no imaginary mode at its own wavevectors."]}, "run_times": {"this_property": ["r²SCAN relaxation in a fixed cell, 7 runs (14 atoms, 150 k-points, spin-polarised): from 16 s (1 step) to 35 s (4 steps) on 16 vCPUs (AMD EPYC), summing to 3.0 min.", "r²SCAN finite-difference Γ-point phonons with their ground state, 3 runs (14 atoms, 336 k-points, spin-polarised): 46 to 53 min each on 16 vCPUs (AMD EPYC), summing to 2.4 h.", "Together these used 40 vCPU-hours."]}}